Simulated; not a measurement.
{"formula": "ZnIn2S4", "space_group": "P-3m1", "property": "effective masses", "method": {"name": "r²SCAN+rVV10 without spin–orbit coupling or phonons, as the bare bands' conductivity masses, averaged over each edge's carriers at 300 K", "program": "The DFT code and BoltzTraP2 26.3.1"}, "notes": ["A carrier's mass is the harmonic mean over directions.", "The distance to the next band is the least at one k-point, among the states within 0.1 eV of the edge.", "Coordinates of k are in the reciprocal axes of the conventional cell.", "The remaining notes are on the crystal's structure and ground state.", "A real form can lie above another if it is made at high pressure or temperature. DFT can also misrank two forms, as r²SCAN puts rutile above anatase, and hcp Co above bcc."], "caution": "Some of these results are doubtful; see the notes after them.", "structure": {"cell": {"a": 3.883, "c": 24.776}, "sites": [["Zn", "2d", "1/3", "2/3", 0.0421], ["In", "2c", 0, 0, 0.2316], ["In", "2d", "1/3", "2/3", 0.6068], ["S", "2d", "1/3", "2/3", 0.1835], ["S", "2d", "1/3", "2/3", 0.4388], ["S", "2d", "1/3", "2/3", 0.703], ["S", "2d", "1/3", "2/3", 0.9384]], "relaxed_in": "r²SCAN+rVV10", "starting_structure": "a measured one from the Crystallography Open Database"}, "values": {"electron_mass_mₑ": 0.27, "electron_masses_by_direction_mₑ": {"in the ab plane": 0.24, "along c": 0.34}, "electron_density_of_states_mass_mₑ": 0.24, "effective_density_of_conduction_states_at_300_K_per_cm3": 2.9e+18, "conduction_bottom_at": "Γ", "distance_to_the_next_conduction_band_eV": 0.56, "hole_mass_mₑ": 2.9, "hole_masses_by_direction_mₑ": {"in the ab plane": 2.0, "along c": 37}, "hole_density_of_states_mass_mₑ": 7.2, "effective_density_of_valence_states_at_300_K_per_cm3": 4.9e+20, "valence_top_at": "near k = (0.09, 0.09, 0)", "distance_to_the_next_valence_band_eV": 0.0}, "ground_state": {"method": "r²SCAN+rVV10", "program": "dft", "energy_above_hull_meV_per_atom": 83, "magnetic_order": "none"}, "notes_on_the_results": {"notes": ["The valence band comes within 0.02 eV of its top at Γ too.", "HSE06 puts a band edge in another valley, so the masses may differ from these.", "The gap of these bands, 0.51 eV, is well under HSE06's with spin–orbit coupling, 1.01, so a light band's mass is probably too light.", "The remaining notes are on the crystal's structure and ground state.", "The crystal's relaxation moved far from the starting structure.", "The crystal lies 83 meV per atom above another structure of this formula, one from the Materials Project in space group Fd-3m.", "At its size, the gap in r²SCAN+rVV10 is typically 20 to 40% too narrow, by our tests, and can be under half the real one."], "on_the_method": {"known_error": "These bands' gap is far from HSE06's, which our tests don't cover, and a light band's mass can then be off by a factor of two or more."}}, "run_times": {"this_property": ["r²SCAN+rVV10 single point with band energies, 6 runs (14 atoms, 144 k-points): from 7 s (bands at 27 k-points) to 24 s (bands at 320 k-points) on 16 vCPUs (AMD EPYC), summing to 92 s.", "r²SCAN+rVV10 single point with band energies (14 atoms, 144 k-points, bands at 1 k-point): 13 s on 4 vCPUs (AMD EPYC).", "BoltzTraP2, band interpolation and Boltzmann transport (14 atoms, 4 bands, 341 irreducible k-points): 10 s on 4 vCPUs (AMD EPYC).", "Together these used 26 vCPU-minutes."]}}